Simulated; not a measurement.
{"formula": "MgSc2S4", "space_group": "Fd-3m", "property": "doping limits", "method": {"name": "r²SCAN supercells of the charged native defects, at one k-point, corrected for their size, and set against HSE06's band edges", "program": "VASP 6.6.1, with our DFT code for the band edges and the permittivity, and pydefect 0.10.1 for the correction", "known_error": "Where two crystals' limits differed by 0.75 eV or more, the one with the lower value had reached the higher measured carrier density in 26 of 26 p-type pairs, mostly against three oxides, and 36 of 47 n-type ones, and in wide gaps the limits can be too hopeful by 0.7 eV or more."}, "notes": ["The limits are from vacancies of Mg, Sc and S; interstitial Mg, Sc and S; the antisites S on Mg, S on Sc, Mg on S, Sc on S, Sc on Mg and Mg on Sc. Net charges are in brackets, with any spin. With its electrons paired, each is taken at its usual charges, or, if it has none, at growing charges of both signs, up to one that is too great for it, and beyond 4 only as far as its ions' full charges lead. Unpaired electrons are tried where one of those states has a level for them. A listed state needn't be the defect's stable one anywhere in the gap, and at a high charge may include carriers that the host traps beside it. The supercell has 56 atoms, and its images lie 10.7 Å apart. There, at one mean-value k-point, away from Γ, VASP relaxed 65 defect structures with PBEsol, and then, with r²SCAN, each defect's best at each charge that it held. A relaxation stops, often at its first step in the second functional, once it is predicted to gain under 4 meV more in the first or 8 meV in the second, and that gain is counted. One that runs out of steps may have up to 50 meV left. The size correction (after Kumagai and Oba) uses a static permittivity of 13.9.", "A limit is the Fermi level at which the first of these native defects costs nothing, and says nothing of whether a dopant dissolves or is shallow.", "The remaining notes are on the crystal's structure and ground state.", "The gap in r²SCAN is typically 20 to 30% too narrow, by our tests."], "values": {"host_band_gap_eV": 2.63, "p_type_limit_above_valence_band_eV": 0.39, "n_type_limit_below_conduction_band_eV": -0.2, "growth_for_these_limits": "the best for each doping"}, "structure": {"origin_choice": 2, "cell": {"a": 10.663}, "sites": [["Mg", "8a", 0.125, 0.125, 0.125], ["Sc", "16d", 0.5, 0.5, 0.5], ["S", "32e", 0.2577, 0.2577, 0.2577]], "relaxed_in": "r²SCAN", "starting_structure": "a measured one from the Crystallography Open Database"}, "ground_state": {"method": "r²SCAN", "program": "our DFT code", "energy_above_hull_meV_per_atom": 0, "magnetic_order": "none"}, "notes_on_the_results": {"notes": ["Aligned by the mean electrostatic potential, HSE06's valence-band top lies 0.35 eV below r²SCAN's, and its conduction-band bottom 0.27 eV above r²SCAN's, whose gap is 2.01 eV with the supercell's settings. The chemical potentials are bounded by the crystal's competing phases, calculated in our DFT code with r²SCAN at 0 K. Any lower form of its own formula is ignored.", "p-type limit: 0.39 eV, counted from the valence-band top into the gap. With the Fermi level there, Sc on Mg (+) costs nothing. This is in the growth that favours p-type doping most, with chemical potentials, counted from the elements at 0 K, of −3.35 eV for Mg, −5.54 eV for Sc and 0.00 eV for S, in equilibrium with elemental S and solid MgS from the Materials Project.", "In that growth, with the Fermi level at the valence-band top, the formation energies, in the order in which the donors would pin it, are −0.39 eV for Sc on Mg (+), −0.26 eV for interstitial Mg (2+), −0.24 eV for interstitial Sc (3+), 0.08 eV for the S vacancy (2+), 0.25 eV for Mg on S (4+), 0.78 eV for Sc on S (5+), 0.84 eV for S on Mg (2+), 1.97 eV for Sc on S (4+, spin 1/2), 1.21 eV for interstitial Sc (2+, spin 1/2), 1.89 eV for Mg on S (3+, spin 1/2), 1.20 eV for S on Sc (+), 1.21 eV for S on Mg (+, spin 1/2), 3.70 eV for Sc on S (3+, spin 1), 3.30 eV for Mg on S (2+), 2.23 eV for interstitial Mg (+, spin 1/2), 5.98 eV for Sc on S (2+, spin 1/2) and 8.24 eV for Sc on S (+). Sc on Mg (+) has 4 S at 2.46 Å, where Mg had 4 S at 2.45 Å.", "n-type limit: −0.20 eV, counted from the conduction-band bottom into the gap, and so inside the band. Only with the Fermi level there would Mg on Sc (−) cost nothing. In a gap this wide, the error in that edge leaves it open whether n-type doping is hindered. This is in the growth that favours n-type doping most, with chemical potentials, counted from the elements at 0 K, of −1.15 eV for Mg, −2.23 eV for Sc and −2.21 eV for S, in equilibrium with solid MgS from the Materials Project and solid Sc₃S₄ (structure by analogy). The limit depends on how stable solid Sc₃S₄ really is, for which only a predicted structure was used.", "In that growth, with the Fermi level at the conduction-band bottom, the formation energies, in the order in which the acceptors would pin it, are 0.20 eV for Mg on Sc (−), 0.78 eV for the Mg vacancy (2−), 2.49 eV for the Sc vacancy (3−), 3.50 eV for interstitial S (2−), 5.52 eV for S on Sc (3−), 4.02 eV for the Sc vacancy (2−, spin 1/2), 4.31 eV for S on Mg (2−), 6.56 eV for S on Sc (2−, spin 1/2), 3.98 eV for interstitial S (−, spin 1/2), 5.48 eV for S on Mg (−, spin 1/2) and 7.18 eV for S on Sc (−). Mg on Sc (−) has 6 S at 2.61 Å, where Sc had 6 S at 2.59 Å.", "HSE06 often falls short in a gap this wide. DD-RSH-CAM, a hybrid whose exact exchange follows the crystal's screening in r²SCAN, puts the band edges 3.2 eV apart, by our DFT code and without spin–orbit coupling. With its edges in place of HSE06's, the same defects would give a p-type limit of 0.61 eV and an n-type limit of 0.19 eV. In our tests on four oxides and nitrides, published n-type limits lay within about 0.2 eV of DD-RSH-CAM's, and three p-type ones between the two hybrids'.", "S on Mg (4+), S on Mg (3+), S on Sc (3+) and S on Sc (2+) are left out, since each doesn't hold that charge here, and takes electrons from the valence band or from distant atoms. The S vacancy (2−), the S vacancy (−), S on Mg (4−), S on Mg (3−), S on Sc (5−), S on Sc (4−), Mg on S (2−), Mg on S (−) and Sc on S (−) are left out, since each doesn't hold that charge here, and gives electrons to the conduction band or to distant atoms. Whether a defect holds a charge was tested only in PBEsol or r²SCAN, so a state that is left out might be held with the Fermi level between r²SCAN's band edge and HSE06's. The n-type limit lies beyond r²SCAN's own band edge, so such a state could pin the Fermi level sooner. A hole or an electron in a wide orbital that is made of a band's own states is taken to move with that band's edge from r²SCAN to HSE06. The formation energies above include that change, which is 0.27 eV for interstitial Mg (+, spin 1/2), 0.55 eV for Sc on S (+), 0.27 eV for Sc on S (3+, spin 1) and 0.55 eV for Sc on S (2+, spin 1/2)."]}, "run_times": {"this_property": ["Our DFT code, r²SCAN single point (14 atoms, 3×3×3 k-mesh): 5 s on 4 vCPUs (AMD EPYC).", "Our DFT code, HSE06 single point (14 atoms, 3×3×3 k-mesh): 14 s on 16 vCPUs (AMD EPYC).", "Our DFT code, r²SCAN single point with band energies (14 atoms, 4×4×4 k-mesh, bands at 4 k-points): 10 s on 4 vCPUs (AMD EPYC).", "Our DFT code, r²SCAN DFPT Γ-point phonons, permittivity and Born charges with their ground state (14 atoms, 4×4×4 k-mesh, further k-points of its own for the field's response): 40 s on 16 vCPUs (AMD EPYC).", "pydefect, finite-size charge corrections, 94 runs: 2 to 4 s each on 4 vCPUs, summing to 3.9 min.", "Our DFT code, r²SCAN DFPT permittivity and Born charges with their ground state (14 atoms, 4×4×4 k-mesh, further k-points of its own for the field's response): 14 s on 16 vCPUs (AMD EPYC).", "Our DFT code, RPA@r²SCAN dielectric matrix at one q-point with its ground state (14 atoms, 1 k-point, 1,264 empty bands, 150 eV screening cutoff): 20 s on 16 vCPUs (AMD EPYC).", "Our DFT code, DD-RSH-CAM single point (14 atoms, 3×3×3 k-mesh): 25 s on 16 vCPUs (AMD EPYC).", "Its runs, timed or not, include those on the perfect crystal, and any on an element, but not those behind its hull of competing phases."]}}